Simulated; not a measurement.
{"formula": "K3SmDy2S6", "space_group": "C2/m", "property": "orbital make-up of the electronic states", "method": {"name": "r²SCAN+rVV10, with Löwdin's projections of the states", "program": "our DFT code", "known_error": "In our tests on 61 crystals, our DFT code and VASP agreed within 0.05 eV on a centre and 1 point on a share nine times in ten, but another choice of orbitals often changes a share by 10 to 60% of itself, and typically moves a centre by 0.1 eV, or by 0.3 for an early metal's d and 0.7 for a metal's p."}, "notes": ["Our DFT code projects the states on free atoms' orbitals, made orthogonal by Löwdin's method, and our own script averages over energy, so counts and shares are approximate.", "A shell's centre is the mean energy of the middle 80% of its filled states, over all its element's atoms, and its marks are the means around their 10% and 90% points. Its count includes its share of the bonds, so a formally empty shell has one too.", "Energies are from the valence-band top, and states are counted down to −17 eV. A shell may have gaps between its marks, so its centre is a mean and needn't be a level. Weight in a distant band can pull a mark far out, and the centre too.", "The shares of the highest filled and the lowest empty state are means over any states that are degenerate with them. Those within 0.3 eV can differ, since a flatter band nearby can outweigh that state.", "The rest of the states lies in shells that aren't named, such as most elements' outer s, or in no orbital, as between the atoms. Most metals' empty p shells aren't projected on, so their neighbours' counts and shares take in part of that weight.", "The d shells of Sm and Dy are wide enough to take in part of the neighbours' states, so their weight in the filled states can be too high.", "The remaining notes are on the crystal's structure and ground state.", "Sm and Dy are calculated as trivalent, with their 4f electrons held in the core, so those moments and levels are left out. Their PAW files are pslibrary's, regenerated with an added f projector that was set by agreement with VASP.", "Sm's empty 4f level may really lie below the conduction band, and narrow the gap.", "The gap in r²SCAN+rVV10 is usually too narrow, unless a real 4f level lies inside it."], "values": {"filled_shells": {"K 3p": {"electrons_per_atom": 6.0, "centre_eV": -12.7, "lower_mark_eV": -12.9, "upper_mark_eV": -12.3}, "Sm 5d": {"electrons_per_atom": 1.8, "centre_eV": null, "lower_mark_eV": null, "upper_mark_eV": -1.1}, "Dy 5d": {"electrons_per_atom": 1.8, "centre_eV": null, "lower_mark_eV": null, "upper_mark_eV": -1.1}, "S 3p": {"electrons_per_atom": 4.9, "centre_eV": -1.42, "lower_mark_eV": -2.5, "upper_mark_eV": -0.5}}, "shares_within_0.3_eV_of_the_valence_band_top_percent": {"S 3p": 96, "Dy 5d": 1, "Sm 5d": 1, "the rest": 2}, "shares_within_0.3_eV_of_the_conduction_band_bottom_percent": {"Dy 5d": 45, "Sm 5d": 29, "S 3p": 9, "the rest": 17}, "shares_of_the_highest_filled_state_percent": {"S 3p": 99, "the rest": 1}, "shares_of_the_lowest_empty_state_percent": {"Dy 5d": 46, "Sm 5d": 29, "S 3p": 7, "the rest": 18}}, "structure": {"cell": {"a": 7.01, "b": 12.143, "c": 7.638, "beta": 107.83}, "sites": [["K", "2a", 0, 0, 0], ["K", "4g", 0, 0.3342, 0], ["Sm", "2d", 0, 0.5, 0.5], ["Dy", "4h", 0, 0.1668, 0.5], ["S", "4i", 0.2297, 0, 0.7054], ["S", "8j", 0.238, 0.3306, 0.7056]], "relaxed_in": "r²SCAN+rVV10", "starting_structure": "a calculated one from the Alexandria database"}, "ground_state": {"method": "r²SCAN+rVV10", "program": "our DFT code", "energy_above_hull_meV_per_atom": 1, "magnetic_order_without_4f_moments": "none"}, "notes_on_the_results": {"notes": ["Part of Sm 5d lies far down, among the s bands, which pull its lower mark down to −11.0 eV, and can pull its centre too, which comes out at −2.75 eV, so neither is given as a value.", "Part of Dy 5d lies far down, among the s bands, which pull its lower mark down to −11.0 eV, and can pull its centre too, which comes out at −2.84 eV, so neither is given as a value.", "The highest energy at which K 3p holds most of the states is −12.53 eV, and the next band begins 0.70 eV above that."]}, "run_times": {"this_property": ["Our DFT code, r²SCAN+rVV10 single point with density of states (12 atoms, 100 k-points, 800-point k-mesh for the density of states): 69 s on 16 vCPUs (Intel Xeon)."]}}